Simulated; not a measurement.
{"series": "A molecule breaks one of a surface atom's bonds (the proton's relay: none; the surface: Si(100)-(2×1), with one H on each dimer atom; the site: 1; the bond: to *SiH (a dimer bond); the atom's end groups: H; the atom's bonds to the solid: 3; the atom's replaced neighbours: 2 Ge)", "what_changes": "the etchant", "about": "These values are gathered from the members' own records, and the series may have further members that aren't given here. A pair of members is compared in the methods that have both. The methods disagree on it if two put it in opposite orders, each by more than any stated margin, and it's otherwise too close to tell if one is within that margin. Signs are counted likewise. A percentage is null where the mean size is within the margin. Agreement between methods doesn't show that they're right.", "quantities": [{"quantity": "the reaction energy, in eV", "methods_and_checks": [{"for": ["F₂", "H₂O₂"], "about": "Plane-wave PAW DFT on slabs in the DFT code, with no zero-point terms. A learned potential proposed the structures, r²SCAN+rVV10 converged them, and any other method is a single point on those. Where 17 saddles from the same search were set against experiments, mostly for small molecules on silicon and metals, r²SCAN+rVV10's energy from the gas was off by 0.38 eV on average (70% of their mean size), and too low in 16. Against seven measured activation energies of eliminations from silanes, halodisilanes and germanes in the gas, r²SCAN+rVV10 with zero-point terms was off by 0.18 eV on average (8%), and missed our mark on the changes between like reactions (0.28 eV off, or about 100% of their mean size). On those molecules ωB97M-V (7%) and CCSD(T) (5%) met our marks. The highest step of one atom's removal didn't predict the measured activation energies of eight whole etches of Si and SiO₂, and missed our mark. Three of those, all by halogens or their atoms, had a stage for which no path to a stable product was found, and the other five were off by 0.8 eV on average (about 80%). RPBE has no dispersion term, so can put a state that dispersion binds, as it does a large adsorbed molecule, far too high. The methods' agreement is therefore also counted without it."}, {"for": ["HCl"], "about": "Plane-wave PAW DFT on slabs in the DFT code, with no zero-point terms. A learned potential proposed the structures, r²SCAN+rVV10 converged them, and any other method is a single point on those. Where 17 saddles from the same search were set against experiments, mostly for small molecules on silicon and metals, r²SCAN+rVV10's energy from the gas was off by 0.38 eV on average (70% of their mean size), and too low in 16. Against seven measured activation energies of eliminations from silanes, halodisilanes and germanes in the gas, r²SCAN+rVV10 with zero-point terms was off by 0.18 eV on average (8%), and missed our mark on the changes between like reactions (0.28 eV off, or about 100% of their mean size). On those molecules ωB97M-V (7%) and CCSD(T) (5%) met our marks. The highest step of one atom's removal didn't predict the measured activation energies of eight whole etches of Si and SiO₂, and missed our mark. Three of those, all by halogens or their atoms, had a stage for which no path to a stable product was found, and the other five were off by 0.8 eV on average (about 80%). RPBE has no dispersion term, so can put a state that dispersion binds, as it does a large adsorbed molecule, far too high. The methods' agreement is therefore also counted without it. A value “on a cluster” is a hybrid's on the slab, corrected to the named method on a cluster that is cut from it, and so isn't independent of that hybrid's."}], "members": [{"member": "F₂", "note": "Its own record lists a doubt. A search for the etchant's first reaction there has a record of its own. It's to the lowest product found. The first search's product gives -7.90 eV in r²SCAN+rVV10.", "r²SCAN+rVV10": -7.97, "HSE06-D3(BJ)": -7.79, "rev-vdW-DF2": -7.59, "RPBE": -7.0, "ωB97M-V": -8.09}, {"member": "HCl", "note": "Its own record lists a doubt.", "r²SCAN+rVV10": -0.97, "CCSD(T) on a cluster": -0.95, "HSE06-D3(BJ)": -0.96, "rev-vdW-DF2": -0.92, "RPBE": -0.46, "ωB97M-V": -1.05}, {"member": "H₂O₂", "note": "Its own record lists a doubt. It's to the lowest product found. The path's own is -5.09 eV in r²SCAN+rVV10.", "r²SCAN+rVV10": -5.33, "HSE06-D3(BJ)": -5.19, "rev-vdW-DF2": -5.02, "RPBE": -4.36}], "agreement": {"margin": 0.03, "all methods but RPBE and CCSD(T) on a cluster": {"on_each_member's_sign": {"agree": 3, "disagree": 0}, "on_each_pair's_order": {"agree": 3, "disagree": 0}}, "all methods": {"on_each_member's_sign": {"agree": 3, "disagree": 0}, "on_each_pair's_order": {"agree": 3, "disagree": 0}}, "HSE06-D3(BJ) against r²SCAN+rVV10": {"on_each_member's_sign": {"agree": 3, "disagree": 0}, "on_each_pair's_order": {"agree": 3, "disagree": 0}, "mean_difference": 0.11, "mean_absolute_difference_as_percent_of_the_mean_size": 2.3, "mean_absolute_difference_in_changes_between_members_as_percent_of_their_mean_size": 2.4}, "rev-vdW-DF2 against r²SCAN+rVV10": {"on_each_member's_sign": {"agree": 3, "disagree": 0}, "on_each_pair's_order": {"agree": 3, "disagree": 0}, "mean_difference": 0.247, "mean_absolute_difference_as_percent_of_the_mean_size": 5.2, "mean_absolute_difference_in_changes_between_members_as_percent_of_their_mean_size": 4.7}, "ωB97M-V against r²SCAN+rVV10": {"on_each_member's_sign": {"agree": 2, "disagree": 0}, "on_each_pair's_order": {"agree": 1, "disagree": 0}, "mean_difference": -0.1, "mean_absolute_difference_as_percent_of_the_mean_size": 2.2, "mean_absolute_difference_in_changes_between_members_as_percent_of_their_mean_size": 0.6}, "RPBE against r²SCAN+rVV10": {"on_each_member's_sign": {"agree": 3, "disagree": 0}, "on_each_pair's_order": {"agree": 3, "disagree": 0}, "mean_difference": 0.817, "mean_absolute_difference_as_percent_of_the_mean_size": 17.2, "mean_absolute_difference_in_changes_between_members_as_percent_of_their_mean_size": 6.6}}}, {"quantity": "the adsorption energy, in eV", "methods_and_checks": [{"for": ["HCl"], "about": "Plane-wave PAW DFT on slabs in the DFT code, with no zero-point terms. A learned potential proposed the structures, r²SCAN+rVV10 converged them, and any other method is a single point on those. Where 17 saddles from the same search were set against experiments, mostly for small molecules on silicon and metals, r²SCAN+rVV10's energy from the gas was off by 0.38 eV on average (70% of their mean size), and too low in 16. Against seven measured activation energies of eliminations from silanes, halodisilanes and germanes in the gas, r²SCAN+rVV10 with zero-point terms was off by 0.18 eV on average (8%), and missed our mark on the changes between like reactions (0.28 eV off, or about 100% of their mean size). On those molecules ωB97M-V (7%) and CCSD(T) (5%) met our marks. The highest step of one atom's removal didn't predict the measured activation energies of eight whole etches of Si and SiO₂, and missed our mark. Three of those, all by halogens or their atoms, had a stage for which no path to a stable product was found, and the other five were off by 0.8 eV on average (about 80%). RPBE has no dispersion term, so can put a state that dispersion binds, as it does a large adsorbed molecule, far too high. The methods' agreement is therefore also counted without it. A value “on a cluster” is a hybrid's on the slab, corrected to the named method on a cluster that is cut from it, and so isn't independent of that hybrid's."}, {"for": ["H₂O₂"], "about": "Plane-wave PAW DFT on slabs in the DFT code, with no zero-point terms. A learned potential proposed the structures, r²SCAN+rVV10 converged them, and any other method is a single point on those. Where 17 saddles from the same search were set against experiments, mostly for small molecules on silicon and metals, r²SCAN+rVV10's energy from the gas was off by 0.38 eV on average (70% of their mean size), and too low in 16. Against seven measured activation energies of eliminations from silanes, halodisilanes and germanes in the gas, r²SCAN+rVV10 with zero-point terms was off by 0.18 eV on average (8%), and missed our mark on the changes between like reactions (0.28 eV off, or about 100% of their mean size). On those molecules ωB97M-V (7%) and CCSD(T) (5%) met our marks. The highest step of one atom's removal didn't predict the measured activation energies of eight whole etches of Si and SiO₂, and missed our mark. Three of those, all by halogens or their atoms, had a stage for which no path to a stable product was found, and the other five were off by 0.8 eV on average (about 80%). RPBE has no dispersion term, so can put a state that dispersion binds, as it does a large adsorbed molecule, far too high. The methods' agreement is therefore also counted without it."}], "members": [{"member": "HCl", "note": "Its own record lists a doubt.", "r²SCAN+rVV10": -0.14, "CCSD(T) on a cluster": -0.15, "HSE06-D3(BJ)": -0.18, "rev-vdW-DF2": -0.14, "RPBE": 0.08, "ωB97M-V": -0.16}, {"member": "H₂O₂", "note": "Its own record lists a doubt.", "r²SCAN+rVV10": -0.31, "HSE06-D3(BJ)": -0.27, "rev-vdW-DF2": -0.27, "RPBE": 0.14}], "agreement": {"margin": 0.03, "all methods but CCSD(T) on a cluster and RPBE": {"on_each_member's_sign": {"agree": 2, "disagree": 0}, "on_each_pair's_order": {"agree": 1, "disagree": 0}}, "all methods": {"on_each_member's_sign": {"agree": 0, "disagree": 2}, "on_each_pair's_order": {"agree": 0, "disagree": 1}}, "HSE06-D3(BJ) against r²SCAN+rVV10": {"on_each_member's_sign": {"agree": 2, "disagree": 0}, "on_each_pair's_order": {"agree": 1, "disagree": 0}, "mean_difference": 0.0, "mean_absolute_difference_as_percent_of_the_mean_size": 17.8, "mean_absolute_difference_in_changes_between_members_as_percent_of_their_mean_size": 47.1}, "rev-vdW-DF2 against r²SCAN+rVV10": {"on_each_member's_sign": {"agree": 2, "disagree": 0}, "on_each_pair's_order": {"agree": 1, "disagree": 0}, "mean_difference": 0.02, "mean_absolute_difference_as_percent_of_the_mean_size": 8.9, "mean_absolute_difference_in_changes_between_members_as_percent_of_their_mean_size": 23.5}, "RPBE against r²SCAN+rVV10": {"on_each_member's_sign": {"agree": 0, "disagree": 2}, "on_each_pair's_order": {"agree": 0, "disagree": 1}, "mean_difference": 0.335, "mean_absolute_difference_as_percent_of_the_mean_size": 148.9, "mean_absolute_difference_in_changes_between_members_as_percent_of_their_mean_size": 135.3}}}]}